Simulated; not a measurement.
{"formula": "Gd3(SeO3)4F", "space_group": "P6_3mc", "property": "band gap", "method": {"name": "HSE06, without phonons or spin–orbit coupling", "program": "dft", "known_error": "In our tests on crystals other than halides to which it gave 4 to 6 eV, HSE06 missed 14 measured band gaps by 0.4 eV on average, nearly always too narrow, and 28 edges of absorption by as much, either way."}, "notes": ["The least direct gap is taken within one spin.", "HSE06's band edges were sought on its k-mesh, at points where the ground state's bands lie at or near their edges, and where its own levels pointed to a narrower gap. So a place that symmetry doesn't fix is usually taken from those bands, and is only rough.", "HSE06 with spin–orbit coupling isn't set up here for magnets.", "Coordinates of k are in the reciprocal axes of the conventional cell.", "The remaining notes are on the crystal's structure and ground state.", "r²SCAN can choose the wrong magnetic order, or give one to a crystal that really has none."], "caution": "The crystal's structure or ground state is in some doubt; see the notes after the results.", "structure": {"cell": {"a": 10.463, "c": 6.916}, "sites": [["Gd", "6c", 0.4624, 0.5376, 0], ["Se", "2b", "1/3", "2/3", 0.4334], ["Se", "6c", 0.1556, 0.8444, 0.769], ["O", "6c", 0.1831, 0.8169, 0.004], ["O", "6c", 0.4177, 0.5823, 0.3224], ["O", "12d", 0.0821, 0.4156, 0.697], ["F", "2b", "1/3", "2/3", 0.9517]], "relaxed_in": "r²SCAN", "starting_structure": "a calculated one from the Materials Project"}, "values": {"band_gap_eV": 5.55, "gap_type": "indirect", "valence_top_at": "K", "conduction_bottom_at": "near k = (0, 0, 0.33)", "least_direct_gap_eV": 5.59, "least_direct_gap_at": "M", "band_gap_with_spin_orbit_eV": null}, "ground_state": {"method": "r²SCAN", "program": "dft", "energy_above_hull_meV_per_atom": 0, "band_gap_eV": 4.34, "magnetic_order": "ferromagnetic", "kind_of_order_is_decided_in_this_method": false}, "notes_on_the_results": {"notes": ["Both edges belong to the majority spin.", "The remaining notes are on the crystal's structure and ground state.", "The magnetic order is undecided, since the lowest states are too close to rank with confidence."]}, "run_times": {"this_property": ["HSE06 single point with band energies (40 atoms, 12 k-points, bands at 5 k-points, spin-polarised): 2.4 min on 32 vCPUs (Intel Xeon)."]}}